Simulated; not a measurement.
{"subject": "Diffusion of one Mn adatom on W(110)", "series": ["Adatoms on W(110), in which the adatom changes", "Mn adatoms on metals' bcc (110) faces, in which the substrate's metal changes"], "substrate": "The cell has W₆₄ and one adatom, in 10.95 × 10.95 Å at 109°, and is 22.2 Å high. It was cut from the bcc crystal (a = 3.162 Å in r²SCAN+rVV10), with close-packed rows along x, and its lowest 32 atoms are held. The clean slab was relaxed in each semilocal method, also from one random shake, which found nothing lower by over 0.02 eV. No other reconstruction was tried, whatever the real face does.", "method": {"r²SCAN+rVV10": "Plane-wave PAW in the DFT code, with a cutoff of 510 eV (the middle of a smooth one), 3 × 3 k-points centred on Γ, Gaussian smearing of 0.15 eV extrapolated to zero, and a dipole correction. Spin is collinear, with a free moment. Each site and saddle is converged to 0.03 eV/Å on DFT's own forces, and each saddle's DFT curvature along its path is negative or nearly zero, unless a doubt says otherwise. Forces had an SCF tolerance of 1e-6 eV an atom, which is looser than the default. Each energy had the default, and the program's search for lower electronic states.", "PBEsol": "Converged in the same way at its own lattice constant (-0.2%), with a cutoff of 420 eV. Its points began at r²SCAN+rVV10's, and it had no search of its own for other sites or paths.", "RPBE": "Converged in the same way at its own lattice constant (+1.1%), with a cutoff of 420 eV. Its points began at r²SCAN+rVV10's, and it had no search of its own for other sites or paths.", "search": "The learned potential PET-OMat-S v1.0.0, corrected to this case's 22 r²SCAN+rVV10 points, proposed the structures. From 6 unlike places it found 1 site and traced 2 paths between sites, and 2 exchanges with one surface atom, of which DFT followed the lowest if it came within about 0.6 eV of the hops. Every energy here is DFT's, but which sites a saddle joins, and the stability of each point in other directions, rest on that corrected potential. An exchange that DFT didn't follow can still end far below the adatom's lowest site.", "left_out": "The energies have no zero-point or thermal part, and no spin–orbit coupling. The cell is neutral, and the surface has no defects but those named."}, "known_errors": ["Against 87 measured barriers on flat faces, mostly of metals, r²SCAN+rVV10's median error is 26% (0.08 eV), more often too high than too low, which misses our mark of 20%. Between cases that share an adatom or a substrate and differ by over 0.1 eV, it has the right order in 169 of 186 pairs, with a mean error of 47% of the mean difference. The measurements have errors too, and those of different laboratories sometimes differ severalfold. On the 67 that all three have, the median errors are 25% in r²SCAN+rVV10, 26% in PBEsol and 19% in RPBE.", "Against 26 measured adsorption energies of metal atoms, nearly all on metals, r²SCAN+rVV10's median error is 26% (0.53 eV; always guessing the measured median gives 15%), and it binds too strongly in 21. That misses our mark of 10%.", "A harder search from other starts, begun on another potential, was made for 24 random cases of this sort. It changed none of 31 barriers by over 0.03 eV, and 2 more had a value in only one of the searches. Rearranged structures are only met by chance, and it met one over 0.1 eV below the usual search's lowest in 1 of those cases. In one its lowest site was 1.6 eV (20%) higher.", "In 15 random cases on flat metals, two more layers with a finer k-mesh and more vacuum changed barriers by a mean of 0.01 eV (2% of their mean size) and at most 0.03 eV, and adsorption energies by a mean of 0.04 eV (1% or less of their mean size) and at most 0.14 eV. In 1 case the larger cell gave no barrier. In one more the two cells' lowest sites were unlike structures, 2.8 eV apart.", "In 11 random cases on flat metals, a wider cell changed barriers by a mean of 0.01 eV (3% of their mean size) and at most 0.07 eV, and adsorption energies by a mean of 0.04 eV (1% of their mean size) and at most 0.11 eV. In one more the two cells' lowest sites were unlike structures, 1.1 eV apart."], "meanings": "An adsorption energy is from the clean slab and the free atom, and is negative where the atom binds. A barrier for hopping is the highest saddle on the lowest route that was found from the adatom's lowest site to a copy of it, less that site's energy. A structure counts as rearranged, and not as a site, if an atom of the slab has left its place, or if the adatom lies over 2 Å below where it would touch the slab from above (by covalent radii).", "energies_eV": {"barrier for hopping, in the easiest direction": {"r²SCAN+rVV10": 0.344, "PBEsol": 0.417, "RPBE": 0.339}, "adsorption energy": {"r²SCAN+rVV10": -3.56, "PBEsol": -3.974, "RPBE": -3.106}}, "agreement_between_methods": ["The barrier for hopping spans 0.078 eV among these 3 methods, or 21% of their mean size.", "The adsorption energy spans 0.868 eV among these 3 methods, or 24% of their mean size.", "They agree on the sign of each energy that more than one of them gives."], "rates_per_second": {"about": "At 25, 100, 250 and 400 °C, for crossing one copy of that saddle from the site that its barrier counts from, by transition-state theory with no tunnelling or recrossing. Every method takes r²SCAN+rVV10's prefactors, which treat the adatom alone, on a held slab, as a quantum harmonic oscillator. The prefactors haven't been checked against measurements, and an error of 0.1 eV in a barrier changes a rate 49-fold at 25 °C and 5.6-fold at 400 °C.", "hopping, in the easiest direction": {"prefactor": "2.5e12, 2.5e12, 2.5e12, 2.5e12 (from vibrations of 2.2, 3.4 and 5.7 THz at the site, and 3.1 and 5.6 THz across the saddle)", "r²SCAN+rVV10": "3.8e6, 5.6e7, 1.2e9, 6.5e9", "PBEsol": "2.2e5, 5.7e6, 2.4e8, 1.9e9", "RPBE": "4.6e6, 6.5e7, 1.3e9, 7.1e9", "fastest_over_slowest": "21, 11, 5.6, 3.8"}}, "routes_in_r²SCAN+rVV10": {"barrier for hopping, in the easiest direction": "Routes of this height span the whole plane. On the corrected potential one of them has 1 move, of 2.7 Å, and advances by (2.7, 0.0) Å."}, "sites_and_saddles_in_r²SCAN+rVV10": {"lowest site": {"place": "a long bridge (the lattice's own site)", "nearest_neighbours_A": "2 W at 2.60, 1 W at 2.98, 1 W at 2.99", "height_over_the_clean_slab's_outermost_atom_A": 2.04, "most_displaced_atom_of_the_slab": "W, by 0.05 Å", "adatom's_Bader_charge_e": 0.3, "adatom's_Hirshfeld_moment_muB": 4.28, "cell's_moment_muB": 3.33, "change_in_the_work_function_eV": -0.51, "atoms_around_the_adatom_A": "Mn 0.00 0.00 0.00; W 0.93 1.32 -2.04; W -0.93 -1.32 -2.04; W -1.81 1.28 -2.00; W 1.81 -1.29 -2.00; W 0.00 0.00 -4.21"}, "saddle of the hop": {"energy_over_the_lowest_site_eV": 0.344, "place": "a short bridge", "nearest_neighbours_A": "2 W at 2.58", "height_over_the_clean_slab's_outermost_atom_A": 2.15, "most_displaced_atom_of_the_slab": "W, by 0.05 Å", "adatom's_Bader_charge_e": 0.33, "adatom's_Hirshfeld_moment_muB": 4.37, "cell's_moment_muB": 3.55, "change_in_the_work_function_eV": -0.58, "adatom's_rough_share_of_the_motion_along_the_path": 0.99, "atoms_around_the_adatom_A": "Mn 0.00 0.00 0.00; W -0.45 1.34 -2.15; W 0.45 -1.34 -2.15; W 2.27 1.28 -2.12; W -2.27 -1.28 -2.12; W -3.18 1.30 -2.12; W 3.18 -1.30 -2.12"}}, "clean_surface": {"work_function_eV": {"r²SCAN+rVV10": 4.98, "PBEsol": 4.91, "RPBE": 4.67}, "top_layer's_d_band_centre_from_the_Fermi_level_eV": {"r²SCAN+rVV10": {"W": 0.0}}}, "free_atom": {"moment_muB": {"r²SCAN+rVV10": 5.0, "PBEsol": 5.0, "RPBE": 5.0}}, "run_times": ["r²SCAN+rVV10 relaxation of a bulk metal in the DFT code (1 atoms): 9 s on 8 vCPUs (AMD EPYC).", "r²SCAN+rVV10 relaxation of a clean slab (64 atoms): 432 s on 16 vCPUs (AMD EPYC).", "search for sites and paths on the learned potential PET-OMat-S v1.0.0 (65 atoms): 110 s on 8 vCPUs (AMD EPYC).", "r²SCAN+rVV10 single points that steer the search in the DFT code, 4 runs (65 atoms): 162 to 378 s each on 16 vCPUs (Intel Xeon, Intel Xeon 6975P-C).", "search for sites and paths on the learned potential PET-OMat-S v1.0.0, corrected to the DFT points so far, 4 runs (65 atoms): 109 to 284 s each on 8 vCPUs (AMD EPYC, Intel Xeon).", "r²SCAN+rVV10 points that settle a minimum, and its search for lower states, in the DFT code (65 atoms): 493 s on 16 vCPUs (AMD EPYC).", "r²SCAN+rVV10 points that settle a saddle, and its search for lower states, in the DFT code, 2 runs (65 atoms): 2,049 to 2,309 s each on 16 vCPUs (AMD EPYC).", "r²SCAN+rVV10 single point of a clean slab, with the search for lower states, in the DFT code (64 atoms): 444 s on 16 vCPUs (AMD EPYC).", "r²SCAN+rVV10 states of a free atom in the DFT code (1 atoms): 39 s on 8 vCPUs (AMD EPYC).", "r²SCAN+rVV10 single points for the adatom's vibrations in the DFT code, 2 runs (65 atoms): 759 to 1,273 s each on 16 vCPUs (AMD EPYC, Intel Xeon Platinum 8488C).", "PBEsol relaxation of a bulk metal in the DFT code (1 atoms): 8 s on 8 vCPUs (AMD EPYC).", "PBEsol relaxation of a clean slab, 2 runs (64 atoms): 22 to 196 s each on 16 vCPUs (AMD EPYC).", "PBEsol single point of a clean slab, with the search for lower states, in the DFT code (64 atoms): 198 s on 16 vCPUs (AMD EPYC).", "PBEsol states of a free atom in the DFT code (1 atoms): 10 s on 8 vCPUs (AMD EPYC).", "PBEsol points that settle a minimum, and its search for lower states, in the DFT code (65 atoms): 385 s on 16 vCPUs (AMD EPYC).", "PBEsol points that settle a saddle, and its search for lower states, in the DFT code (65 atoms): 449 s on 16 vCPUs (AMD EPYC).", "RPBE relaxation of a bulk metal in the DFT code (1 atoms): 7 s on 8 vCPUs (AMD EPYC).", "RPBE relaxation of a clean slab, 2 runs (64 atoms): 18 to 209 s each on 16 vCPUs (AMD EPYC).", "RPBE single point of a clean slab, with the search for lower states, in the DFT code (64 atoms): 231 s on 16 vCPUs (AMD EPYC).", "RPBE states of a free atom in the DFT code (1 atoms): 13 s on 8 vCPUs (AMD EPYC).", "RPBE points that settle a minimum, and its search for lower states, in the DFT code (65 atoms): 829 s on 16 vCPUs (Intel Xeon).", "RPBE points that settle a saddle, and its search for lower states, in the DFT code (65 atoms): 1,807 s on 16 vCPUs (Intel Xeon 6975P-C)."]}